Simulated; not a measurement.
{"material": "amorphous SiO₂/largely crystalline HfO₂ with an oxide layer of 75% Tc and 25% Be", "family": "dipole layers between amorphous silica and largely crystalline hafnia", "design": {"dopant": "Be", "codopant": "Tc", "share": 75}, "added_cations_1e14_per_cm2": {"Be": 1.81, "Tc": 5.44}, "method": "Learned potentials made this structure. NEP89 quenched the two films, and PET-MAD relaxed them, and then, with every mass set to 25 u, melted the middle of the stack at 5000 K, held it at 3200 K for 4.5 ps, cooled it to 1400 K in 9 ps and then to 100 K, and relaxed it. r²SCAN at 500 eV (PAW, Γ point, dipole correction) then relaxed it for up to 12 steps, towards 0.12 eV/Å. Atoms tagged 0 stayed where the potentials put them, and those tagged 2 moved as one body. The undoped stacks' and crystalline oxides' values were calculated beforehand in the DFT code, with the same PAW files. A threshold shift is the vacuum step of a blank, which is the same stack with a layer of HfO₂, less this stack's. In trials with Tc alone, no chain of bonds joined the silica to the hafnia in 8 of 11 cells. The shift of such a cell is that of two separate faces with the oxide between them, and not of a bonded gate stack.", "check_against_measurements": "This method missed its check: for six elements, differences between mean shifts were 0.32 V off, where 0.25 was allowed and predicting no change gives 0.44. That supports a large change's direction, and not its size. The other quantities are unchecked. No measured shift was compared for Be. No measured shift was compared for Tc.", "limits": "There is no silicon channel, gate metal or fixed charge, and the layer was put at the interface by hand. The potentials have no explicit long-range electrostatics. PET-MAD's energies favour large dipoles more than r²SCAN's do, so it probably exaggerates differences between layers. The slab's free faces can set its gap. The melt's height is fixed by an assumed volume for each oxide, which the added thickness mostly repeats.", "note": "This is one small glass. Its step scatters from glass to glass by 0.6 to 1.2 V, depending on the layer, so only the mean of many is a prediction. A state's shares are as the DFT code divides it among the atoms, and another division would give other shares.", "zero_of_the_shifts": "The blank only adds HfO₂ to HfO₂, which should shift nothing, yet its vacuum step lies 0.26 ± 0.05 V from that of the stack with no layer, for an unknown cause. So the zero of these shifts is unsure by about that much, and those from the blank were mostly more negative than the measured ones.", "left_out_of_the_mean_because": "the gap was under 0.2 eV", "r2SCAN": {"vacuum_step_hafnia_less_silica_eV": -2.858, "slab_gap_eV": 0.028, "highest_filled_state_shares": {"O": 0.7, "Si": 0.0, "Hf": 0.04, "Tc": 0.25, "Be": 0.01}, "lowest_empty_state_shares": {"O": 0.63, "Si": 0.0, "Hf": 0.04, "Tc": 0.32, "Be": 0.01}, "threshold_shift_V": 1.493, "largest_force_left_eV_per_angstrom": 0.721, "dopants": {"Be": {"effective_coordination_number": 2.92, "oxygen_bond_angstrom": 1.549, "share_of_its_oxygens_on_Si": 0.17, "share_of_its_oxygens_on_Hf": 0.83}, "Tc": {"effective_coordination_number": 3.9, "oxygen_bond_angstrom": 1.728, "share_of_its_oxygens_on_Si": 0.04, "share_of_its_oxygens_on_Hf": 0.44}}, "Si_O_Si_bridges": 47, "oxygens_on_one_Si": 2, "O_O_bonds": 0}, "structure_from_the_learned_potentials": {"cell_angstrom": [10.5, 10.5, 31.0], "elements": "O O O O O Si Si O Si Si Si Si O O O O O O Si O O O Si O Si Si O Si Si O O O O O O Si O O O O Si O O O O Si Si Si O O O Si Si Si O O O O O O O Si O O O Si O O Si Si O O Hf O O O Hf Hf O O O O Hf O O Hf O O Hf O Hf O O O Hf O O O O O Hf Hf O O O O O O O Hf O O O O O O O Hf Hf Hf Hf O O O O O Hf O O Hf Hf O O Hf Hf O O Hf Hf O Hf Hf O O O Tc O O O Tc Tc O O O O O O Be O O O Tc O O Tc O O Be O O O O Tc O O", "tags": "0001110111010010110000111011001110100011000101001010110000100111100011111221121121211121112222111222211222222112111211222111222222121121121112211111111111111111111111111111111", "positions_angstrom": [[0.65, 7.372, 8.51], [7.923, 1.244, 8.739], [8.606, 9.774, 5.726], [2.091, 3.052, 12.867], [2.799, 10.218, 10.838], [8.102, 6.48, 9.805], [7.054, 9.508, 6.168], [7.112, 6.224, 11.04], [8.238, 2.775, 9.044], [5.798, 5.407, 11.506], [3.577, 5.791, 7.101], [3.212, 10.232, 12.423], [9.646, 9.429, 8.033], [1.666, 3.479, 5.174], [8.918, 7.849, 9.994], [0.365, 2.667, 7.272], [0.253, 4.545, 11.831], [3.763, 7.396, 10.369], [6.63, 6.561, 6.904], [2.725, 1.775, 6.795], [2.504, 6.864, 6.501], [7.392, 6.573, 8.348], [1.171, 1.681, 12.81], [0.889, 1.401, 11.211], [7.053, 2.91, 11.65], [6.426, 0.661, 8.476], [5.574, 0.515, 9.821], [9.524, 4.059, 10.971], [10.016, 9.482, 6.465], [9.395, 3.806, 5.401], [9.633, 2.867, 9.858], [9.152, 5.273, 9.953], [4.557, 0.631, 12.402], [0.58, 0.2, 6.282], [5.758, 9.048, 11.459], [1.262, 1.297, 7.285], [8.175, 3.65, 7.714], [7.003, 2.709, 5.475], [7.016, 3.218, 10.034], [4.964, 5.122, 10.137], [0.353, 3.848, 6.125], [1.536, 0.612, 8.714], [5.041, 6.431, 7.192], [6.905, 1.304, 11.88], [3.737, 4.37, 6.355], [4.557, 7.928, 11.729], [5.783, 1.675, 5.784], [3.136, 2.977, 5.79], [8.478, 3.535, 12.096], [4.432, 2.27, 5.057], [2.089, 0.427, 13.318], [7.929, 3.869, 6.127], [3.506, 5.808, 10.01], [1.38, 0.198, 10.258], [6.676, 9.743, 7.741], [6.801, 7.912, 5.999], [5.627, 1.62, 7.418], [6.175, 0.134, 5.342], [5.057, 6.537, 12.424], [0.434, 5.36, 6.742], [0.163, 8.031, 6.049], [10.178, 8.487, 9.232], [0.408, 9.408, 10.314], [5.972, 3.976, 12.264], [3.513, 8.662, 12.733], [0.928, 6.899, 6.955], [2.892, 5.455, 8.532], [7.207, 5.324, 6.017], [5.755, 0.214, 11.409], [1.758, 4.54, 12.367], [2.619, 5.091, 11.138], [1.83, 5.634, 13.583], [8.862, 0.167, 16.737], [1.535, 0.143, 23.93], [10.279, 8.248, 25.94], [6.94, 7.12, 22.357], [8.573, 7.787, 21.591], [3.282, 1.56, 24.414], [10.221, 6.782, 22.359], [10.365, 1.602, 22.281], [6.784, 0.19, 25.885], [7.93, 9.498, 20.601], [10.28, 6.808, 24.417], [2.821, 2.137, 16.559], [2.388, 3.978, 21.523], [6.454, 2.166, 19.398], [5.031, 7.923, 24.127], [1.492, 0.186, 20.59], [1.471, 9.454, 21.983], [5.162, 2.919, 17.94], [5.032, 9.396, 25.515], [8.543, 5.394, 23.931], [3.282, 0.19, 25.887], [8.528, 7.92, 24.129], [1.531, 2.154, 21.079], [3.185, 1.449, 22.346], [0.414, 2.838, 19.626], [6.778, 8.249, 25.943], [5.031, 2.674, 24.123], [6.783, 5.439, 25.886], [5.032, 4.146, 25.514], [1.389, 5.689, 21.768], [3.129, 7.216, 18.936], [10.284, 5.439, 25.89], [3.282, 5.441, 25.888], [3.282, 8.25, 25.941], [8.543, 0.143, 23.931], [1.534, 5.393, 23.931], [10.284, 0.188, 25.888], [9.327, 3.885, 19.786], [7.238, 0.864, 18.089], [8.532, 2.672, 24.128], [0.008, 7.664, 12.57], [9.964, 9.372, 22.053], [9.417, 2.226, 17.216], [1.531, 7.921, 24.13], [7.175, 4.199, 19.39], [4.894, 0.603, 21.759], [3.28, 6.811, 24.416], [6.779, 6.81, 24.417], [1.532, 9.396, 25.516], [1.85, 7.666, 21.077], [3.441, 6.263, 22.269], [8.225, 0.547, 15.001], [5.036, 0.147, 23.93], [10.284, 2.999, 25.938], [8.532, 9.394, 25.516], [6.78, 3.0, 25.94], [1.534, 2.671, 24.127], [1.534, 4.145, 25.515], [8.677, 0.57, 21.71], [3.284, 2.999, 25.94], [6.817, 1.075, 22.36], [4.01, 7.529, 20.77], [6.781, 1.562, 24.415], [8.317, 3.984, 15.353], [0.722, 5.689, 19.73], [8.535, 4.145, 25.515], [4.992, 4.349, 21.992], [5.122, 2.623, 20.978], [6.771, 9.469, 18.766], [10.283, 1.558, 24.414], [5.033, 5.396, 23.929], [6.876, 4.289, 22.24], [2.451, 9.24, 17.233], [3.875, 8.937, 16.355], [2.78, 4.455, 18.012], [3.872, 7.363, 15.75], [5.048, 5.531, 20.333], [0.613, 6.984, 13.98], [6.599, 6.014, 19.323], [0.014, 0.072, 15.778], [2.905, 1.996, 19.35], [5.556, 0.341, 19.907], [5.868, 7.784, 19.81], [0.551, 3.924, 15.709], [3.834, 9.292, 21.672], [9.739, 0.72, 14.561], [5.279, 9.117, 17.458], [9.609, 4.433, 21.638], [9.821, 6.362, 14.868], [9.555, 3.789, 16.459], [8.232, 8.969, 17.619], [4.041, 10.056, 15.107], [1.361, 7.007, 18.674], [1.149, 6.516, 17.104], [10.321, 1.735, 13.608], [8.351, 4.579, 22.551], [8.337, 2.074, 20.297], [6.367, 6.16, 17.707], [9.399, 4.868, 17.864], [1.351, 8.197, 14.863], [3.387, 2.884, 17.942], [0.368, 8.336, 18.877], [8.248, 6.546, 19.916]]}, "structure_after_r2SCAN": {"cell_angstrom": [10.5, 10.5, 31.0], "elements": "O O O O O Si Si O Si Si Si Si O O O O O O Si O O O Si O Si Si O Si Si O O O O O O Si O O O O Si O O O O Si Si Si O O O Si Si Si O O O O O O O Si O O O Si O O Si Si O O Hf O O O Hf Hf O O O O Hf O O Hf O O Hf O Hf O O O Hf O O O O O Hf Hf O O O O O O O Hf O O O O O O O Hf Hf Hf Hf O O O O O Hf O O Hf Hf O O Hf Hf O O Hf Hf O Hf Hf O O O Tc O O O Tc Tc O O O O O O Be O O O Tc O O Tc O O Be O O O O Tc O O", "tags": "0001110111010010110000111011001110100011000101001010110000100111100011111221121121211121112222111222211222222112111211222111222222121121121112211111111111111111111111111111111", "positions_angstrom": [[0.65, 7.372, 8.51], [7.923, 1.244, 8.739], [8.606, 9.774, 5.726], [2.057, 3.031, 12.864], [2.801, 10.251, 10.845], [8.106, 6.484, 9.794], [7.054, 9.508, 6.168], [7.12, 6.234, 11.037], [8.251, 2.774, 9.036], [5.812, 5.419, 11.505], [3.577, 5.791, 7.101], [3.218, 10.238, 12.417], [9.646, 9.429, 8.033], [1.666, 3.479, 5.174], [8.928, 7.846, 10.004], [0.365, 2.667, 7.272], [0.247, 4.59, 11.849], [3.762, 7.392, 10.391], [6.63, 6.561, 6.904], [2.725, 1.775, 6.795], [2.504, 6.864, 6.501], [7.392, 6.573, 8.348], [1.163, 1.649, 12.834], [0.828, 1.342, 11.26], [7.07, 2.92, 11.645], [6.426, 0.661, 8.476], [5.584, 0.532, 9.835], [9.539, 4.072, 10.961], [10.016, 9.482, 6.465], [9.395, 3.806, 5.401], [9.648, 2.877, 9.856], [9.158, 5.28, 9.95], [4.568, 0.63, 12.424], [0.58, 0.2, 6.282], [5.77, 9.062, 11.474], [1.262, 1.297, 7.285], [8.175, 3.65, 7.714], [7.003, 2.709, 5.475], [7.033, 3.219, 10.036], [4.968, 5.124, 10.148], [0.353, 3.848, 6.125], [1.536, 0.612, 8.714], [5.041, 6.431, 7.192], [6.911, 1.315, 11.915], [3.737, 4.37, 6.355], [4.573, 7.936, 11.734], [5.783, 1.675, 5.784], [3.136, 2.977, 5.79], [8.504, 3.523, 12.094], [4.432, 2.27, 5.057], [2.117, 0.423, 13.353], [7.929, 3.869, 6.127], [3.509, 5.803, 10.007], [1.366, 0.188, 10.257], [6.676, 9.743, 7.741], [6.801, 7.912, 5.999], [5.627, 1.62, 7.418], [6.175, 0.134, 5.342], [5.074, 6.547, 12.433], [0.434, 5.36, 6.742], [0.163, 8.031, 6.049], [10.179, 8.483, 9.224], [0.43, 9.379, 10.317], [5.998, 3.989, 12.267], [3.542, 8.68, 12.757], [0.928, 6.899, 6.955], [2.892, 5.455, 8.532], [7.207, 5.324, 6.017], [5.765, 0.227, 11.416], [1.759, 4.528, 12.354], [2.625, 5.07, 11.132], [1.944, 5.578, 13.608], [9.232, 0.434, 17.293], [2.161, 0.512, 24.697], [10.905, 8.617, 26.707], [7.576, 7.504, 23.102], [9.191, 8.149, 22.293], [3.908, 1.928, 25.18], [10.824, 7.172, 23.121], [10.973, 1.951, 23.042], [7.41, 0.558, 26.651], [8.525, 9.867, 21.296], [10.906, 7.177, 25.183], [3.477, 2.174, 17.375], [2.953, 4.346, 22.285], [7.065, 2.561, 20.112], [5.657, 8.291, 24.893], [2.159, 0.549, 21.363], [2.072, 9.814, 22.748], [5.746, 3.312, 18.685], [5.658, 9.765, 26.282], [9.169, 5.763, 24.697], [3.908, 0.559, 26.653], [9.154, 8.289, 24.895], [2.129, 2.522, 21.853], [3.82, 1.827, 23.113], [0.976, 3.163, 20.406], [7.404, 8.617, 26.71], [5.657, 3.043, 24.89], [7.409, 5.808, 26.652], [5.658, 4.514, 26.28], [1.974, 6.051, 22.521], [3.68, 7.422, 19.729], [10.91, 5.808, 26.657], [3.908, 5.81, 26.655], [3.908, 8.619, 26.707], [9.169, 0.511, 24.697], [2.16, 5.762, 24.698], [10.91, 0.557, 26.655], [9.938, 4.269, 20.598], [7.834, 1.266, 18.738], [9.158, 3.04, 24.895], [0.485, 8.044, 13.163], [10.569, 9.748, 22.778], [10.408, 2.152, 17.676], [2.157, 8.29, 24.896], [7.8, 4.572, 20.152], [5.512, 0.972, 22.518], [3.906, 7.179, 25.182], [7.405, 7.178, 25.183], [2.158, 9.764, 26.282], [2.462, 8.036, 21.841], [4.062, 6.626, 23.032], [8.407, 0.813, 15.585], [5.662, 0.516, 24.696], [10.91, 3.367, 26.704], [9.158, 9.763, 26.282], [7.406, 3.369, 26.706], [2.161, 3.04, 24.893], [2.16, 4.513, 26.282], [9.283, 0.926, 22.446], [3.91, 3.368, 26.706], [7.439, 1.419, 23.124], [4.597, 7.858, 21.511], [7.407, 1.93, 25.181], [9.101, 3.961, 16.025], [1.28, 6.062, 20.498], [9.161, 4.514, 26.281], [5.673, 4.722, 22.762], [5.778, 3.006, 21.745], [7.259, 9.864, 19.514], [10.909, 1.927, 25.18], [5.659, 5.764, 24.696], [7.547, 4.642, 23.028], [2.752, 9.148, 18.021], [4.287, 9.073, 17.209], [3.266, 4.673, 18.496], [4.671, 7.479, 16.804], [5.704, 5.915, 21.121], [1.106, 7.045, 14.355], [7.219, 6.386, 20.04], [-0.064, -0.141, 15.789], [3.537, 2.443, 20.151], [6.192, 0.765, 20.647], [6.468, 8.151, 20.494], [1.302, 4.18, 16.355], [4.501, 9.645, 22.388], [9.768, 0.815, 14.735], [5.588, 9.685, 18.313], [10.295, 4.784, 22.46], [10.324, 6.517, 15.31], [10.358, 3.825, 17.107], [8.634, 9.313, 18.268], [4.255, 10.03, 15.835], [1.881, 7.413, 19.421], [1.496, 6.834, 17.919], [10.363, 1.713, 13.73], [9.016, 4.936, 23.348], [8.936, 2.439, 21.034], [7.012, 6.48, 18.418], [10.055, 4.823, 18.537], [2.166, 7.894, 15.333], [3.974, 3.159, 18.636], [0.856, 8.703, 19.748], [8.898, 6.87, 20.66]]}, "run_times": ["melt and quench of 2 cells with the learned potential PET-MAD, 64 runs (175 atoms): 2,237 to 7,540 s each on 4 vCPUs (AMD EPYC, Intel Xeon).", "r²SCAN relaxation, 126 runs (175 atoms): 213 to 1,659 s each on 16 vCPUs (AMD EPYC, Intel Xeon).", "HSE06 single point, 3 runs (175 atoms): 982 to 1,616 s each on 16 vCPUs (AMD EPYC, Intel Xeon)."]}